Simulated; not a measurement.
{"step": "Al(CH3)3* → Al(CH3)2* + CH3*", "covered_by": "Cl*, 6 in the cell, or 5.9 a nm²", "face": "RhAl(110)", "about": "Part of a network of reactions for the thermal atomic layer deposition of RhAl on itself. The slab was cut from the crystal at rev-vdW-DF2's lattice (a = 2.990 Å), and is 6.4 Å thick, with its lowest 50% of atoms held and Al and Rh outermost. In rev-vdW-DF2 it had the lowest surface energy of 8 endings of 5 low-index faces that aren't polar, each in its smallest cell, at chemical potentials midway between those of the film's equilibria with its two neighbouring solids. In rev-vdW-DF2's tests of this slab with Cl, CO and an adatom, a finer k-mesh than the energies' moved an energy of adsorption by up to 0.04 eV (2.3%), a wider cell (where the site was the same) by 0.009 eV (0.5%), and more held layers by 0.06 eV (3.7%), where the percentages are of those energies' mean size.", "method": "Plane-wave PAW DFT in our DFT code. rev-vdW-DF2 made the structures and vibrations, from starts that learned potentials proposed, and r²SCAN+rVV10, optB88-vdW and RPBE are single points on those structures. optB88-vdW is close kin to rev-vdW-DF2, so their agreement shows little. RPBE has no dispersion, so it binds large fragments too weakly, to the slab and to each other. A star marks what is adsorbed. Energies are electronic, with no zero-point energy unless they say so. PET-MAD ran with D3 dispersion. The slab is Al32Rh32, with its lowest 32 atoms held, in a cell of 1.01 nm² by 25 Å, with a dipole correction. Its k-mesh is 2×2 shifted for structures and 3×3 for energies, which are extrapolated from a Gaussian smearing of 0.2 eV. Each energy had a search for lower electronic states. rev-vdW-DF2's also tested for a magnet, and the other methods have spin only where it found one. In a bond or a structure the slab's atoms are marked (s) and the layer's (l), and z is from the slab's highest atom under the layer alone. Atoms count as bonded within 1.22 times the sum of their covalent radii plus 0.1 Å, and hollows of different stacking aren't told apart. Wavenumbers are with the slab held still, so by the reduced mass the stretch of a bond to one of its atoms is too low, by up to about half where that atom is much the lighter. The layer is held still too, so the stretch of a heavy atom's bond to one of its light atoms can be several times too low. The layer's copies are spectators, and whatever the equation names is added to them. Every structure has that same count, which stay whole on the slab but are arranged anew, and its energy is taken against the layer alone, as its own search arranged it, which needn't be the lowest way. What is added can squeeze the spectators into the rest of a small cell, which can cost more than on a wide face at this coverage. Only a metal atom that is added, bare or in a complex, may bond to spectators, and not if one of its ligands is their like. Any other bond to one counts as another species, and so as another step. Whether such a layer would form, or last at a process's temperature, isn't tested here. Each reactant and product is at its lowest found, in a cell of its own with the whole layer. But Al(CH3)3* was sought by landing the free molecule, so a lower form may lie behind a barrier. A path may pass through such a form, and the values still count from the given one.", "the_layer_alone_in_rev-vdW-DF2": {"copies_by_their_bonds": {"Cl to 1 Al and 1 Rh": 4, "Cl to 1 Al and 2 Rh": 2}}, "search": "The learned potential PET-MAD began 18 scans and 40 guesses with the bonds half made, tried tops in 64 further arrangements of the spectators, and refined the lowest. DFT tried 2 of its lowest paths, and a lower one may exist. Moves between sites, of the spectators too, are taken to be faster than the step.", "known_errors": ["Against 15 barriers of small molecules on Ru, Rh, Ir and NiAl, derived from measurements (three are those of functionals that match molecular beams, one of them RPBE), the mean absolute error was 0.41 eV (46% of the mean size) in rev-vdW-DF2, 0.50 (55%) in r²SCAN+rVV10, 0.35 (39%) in optB88-vdW and 0.16 (18%) in RPBE. On average rev-vdW-DF2 put the 7 from the gas 0.56 eV (77%) too low, the 5 splittings on the surface 0.29 eV (31%) too low and the 3 recombinations 0.28 eV (22%) too high. In rev-vdW-DF2, 29 differences between them of over 0.2 eV (0.87 on average) were 58% off, and 86% had the right sign. So rev-vdW-DF2 missed our pass mark (0.2 eV and 25%, with differences under 50% off and 85% right in sign). RPBE met it. Trends between faces are barely tested. No measured case had a halogen, a precursor or a large ligand, or was on Mo or a silicide.", "In all 26 whole reactions that were checked against tabulated enthalpies (of metal halides, carbonyls and RuO₄), all four methods put the way from the gaseous precursor to the film too far uphill, by a mean 1.6 to 1.9 eV a molecule (47% to 57% of the mean size). Their spread doesn't show this error, and how it's shared among the steps is unknown.", "That check is of clean faces. Among spectators only two values were checked, water's binding among O on Ru and CO's barrier to burning among O on Rh (with 0.44 of a layer, against the measured 0.5), and the mean absolute error was 0.18 eV (20% of the mean size) in rev-vdW-DF2, 0.33 (37%) in r²SCAN+rVV10, 0.18 (21%) in optB88-vdW and 0.27 (30%) in RPBE. These are too few for a pass.", "A lower arrangement may exist. A fragment that is no step's reactant has seldom had such a start.", "Of 161 random states and tops on covered faces, a search twice as long from another seed found one lower by over 0.1 eV for 29 (18%), by 1.12 eV at most, and only a higher one for 25. It found one for 1 of the 2 that had none.", "In 14 random cases with no spin in the narrower cells, VASP's r²SCAN+rVV10 gave the saddles' heights over their two ends within 0.008 eV of this program's on average (1.0% of their mean size), and 0.04 eV at worst."], "outcome": "The top is a saddle that was converged on DFT's forces, with a negative curvature along its mode. DFT relaxations from its two sides gave the structures before and after it. Those could stop at 0.05 eV/Å, so either may be a shelf and no true minimum.", "top_above_the_reactants_eV": {"covered": {"rev-vdW-DF2": 0.21, "r²SCAN+rVV10": 0.4, "optB88-vdW": 0.12, "RPBE": 0.06, "range": "0.34 eV, 172% of their mean size (0.28 eV without RPBE)"}, "clean": {"rev-vdW-DF2": 0.0, "r²SCAN+rVV10": -0.03, "optB88-vdW": 0.03, "RPBE": 0.02}}, "top_above_the_free_molecule_eV": {"covered": {"rev-vdW-DF2": -0.69, "r²SCAN+rVV10": -0.77, "optB88-vdW": -0.74, "RPBE": 0.91, "range": "1.68 eV, 216% of their mean size (0.08 eV without RPBE)", "signs": "differ, but only by RPBE's"}, "clean": {"rev-vdW-DF2": -1.47, "r²SCAN+rVV10": -1.7, "optB88-vdW": -1.39, "RPBE": -0.4}}, "top_above_the_products_eV": {"covered": {"rev-vdW-DF2": 0.63, "r²SCAN+rVV10": 0.76, "optB88-vdW": 0.53, "RPBE": 0.58, "range": "0.23 eV, 37% of their mean size (0.23 eV without RPBE)"}, "clean": {"rev-vdW-DF2": 0.13, "r²SCAN+rVV10": 0.27, "optB88-vdW": 0.05, "RPBE": 0.07}}, "reaction_energy_eV": {"covered": {"rev-vdW-DF2": -0.42, "r²SCAN+rVV10": -0.37, "optB88-vdW": -0.42, "RPBE": -0.52, "range": "0.15 eV, 35% of their mean size (0.05 eV without RPBE)", "signs": "agree"}, "clean": {"rev-vdW-DF2": -0.13, "r²SCAN+rVV10": -0.29, "optB88-vdW": -0.01, "RPBE": -0.05}}, "rise_of_the_top_from_the_clean_face_eV": {"rev-vdW-DF2": 0.78, "r²SCAN+rVV10": 0.93, "optB88-vdW": 0.66, "RPBE": 1.3, "range": "0.64 eV, 70% of their mean size (0.27 eV without RPBE)", "signs": "agree"}, "entrance": "PET-MAD pressed the molecule through the layer onto the slab and lifted it off in several ways, and DFT relaxed only the highest point of the lowest one or two, with the height of its centre held and springs that keep its bonds from stretching far, which can raise it. A point whose layer then moved by over 0.8 Å is passed over, so the easiest way in may be lower. It lay 2.2 Å from the slab, and at -0.21 eV against the free molecule in rev-vdW-DF2. So no clear barrier over the gas was seen, but the potential may hide one further in. The layer moved by up to 0.5 Å in that relaxation, so a point further in may lie higher.", "rates": {"about": "By transition-state theory, at kT/h over the highest in free energy of the top and the two sides, with no tunnelling, diffusion or count of equivalent paths. Where two fragments meet, a constant is per site, and is to be multiplied by both coverages. The adsorbate's atoms vibrate harmonically on a rigid slab, with imaginary modes and those under 50 cm⁻¹ raised to that, which understates the entropy of what is loosely bound. They leave out the layer's own vibrations and the entropy of its arrangements.", "°C": [200, 300, 400], "forward": {"rev-vdW-DF2_zero_point_change_to_the_top_eV": -0.02, "rev-vdW-DF2_prefactor_over_the_top_at_300_°C_per_s": "1.9e+13", "log10_rate_constant_per_s": {"rev-vdW-DF2": [11.1, 11.5, 11.8], "r²SCAN+rVV10": [9.2, 10.0, 10.5], "optB88-vdW": [12.2, 12.4, 12.6], "RPBE": [12.8, 12.9, 13.0], "range": [3.6, 2.9, 2.5], "range_without_RPBE": [3.0, 2.4, 2.1]}}, "backward": {"rev-vdW-DF2_zero_point_change_to_the_top_eV": -0.02, "rev-vdW-DF2_prefactor_over_the_top_at_300_°C_per_s": "4.9e+12", "log10_rate_constant_per_s": {"rev-vdW-DF2": [6.1, 7.3, 8.1], "r²SCAN+rVV10": [4.7, 6.1, 7.1], "optB88-vdW": [7.2, 8.2, 8.9], "RPBE": [6.7, 7.8, 8.5], "range": [2.5, 2.1, 1.8], "range_without_RPBE": [2.5, 2.1, 1.8]}}, "from_the_gas": {"about": "Of an ideal gas that is trapped at every collision, and then either leaves or takes this step, on 15 sites a nm². It assumes a free way to where the path begins, which may be a ready hole in the layer, so the real chance may be orders of magnitude lower.", "collisions_per_site_and_s_at_10_Pa": [9500.0, 8600.0, 8000.0], "log10_chance_per_collision_if_the_way_in_is_free": {"rev-vdW-DF2": [-0.3, -1.1, -1.8], "r²SCAN+rVV10": [-0.1, -0.6, -1.3], "optB88-vdW": [-0.1, -0.8, -1.5], "RPBE": [-17.1, -15.1, -13.8], "range": [17.0, 14.5, 12.5], "range_without_RPBE": [0.2, 0.5, 0.5]}}}, "in_rev-vdW-DF2": {"apart": {"Al(CH3)3*": "Al to 2 Al and 2 Rh; C to 1 Al; C to 1 Rh", "Al(CH3)2*": "Al to 2 Al and 2 Rh; C to 1 Rh; Al to a spectator's Cl", "CH3*": "C to 1 Rh"}, "along_the_path": {"before": {"eV_against_the_top_on_the_structures_mesh": -0.01, "parting_Al1–C6_Å": 2.31, "bonded": "Al to 1 Al and 2 Rh; C to 1 Rh"}, "top": {"eV_against_the_top_on_the_structures_mesh": 0.0, "parting_Al1–C6_Å": 2.48, "bonded": "Al to 1 Al and 2 Rh; C to 1 Rh"}, "after": {"eV_against_the_top_on_the_structures_mesh": -0.23, "parting_Al1–C6_Å": 3.34, "bonded": "Al to 2 Al and 1 Rh; C to 1 Rh; Al to a spectator's Cl"}}, "at_the_top": {"bonds_to_the_slab_Å": {"Al1–Rh(s)": [2.63, 2.95], "Al1–Al(s)": [2.83], "C6–Rh(s)": [2.19]}, "own_bonds_Å": {"Al1–C2": 1.98, "Al1–C6": 2.48, "Al1–C10": 2.0}, "bader_charge_e": 0.41, "bader_charges_e": {"Al1": 2.08, "C2": -0.69, "C6": -0.31, "C10": -0.72}, "work_function_eV": {"the_layer_alone": 5.65, "with_it": 5.46}, "wavenumbers_cm-1": "45i 79 99 119 129 135 166 187 208 221 256 298 403 537 572 625 647 661 706 717 733 1160 1187 1213 1370 1377 1388 1393 1401 1457 2837 2930 2930 2991 3005 3007 3017 3039 3065", "to_the_nearest_spectators_Å": ["H8–Cl(l) 2.62", "H7–Cl(l) 2.84", "Al1–Cl(l) 3.25"], "structure_Å": "Al1 0.00 0.00 2.11; C2 0.60 -1.42 3.35; H3 -0.32 -1.90 3.72; H4 1.26 -2.20 2.95; H5 1.12 -0.96 4.21; C6 1.87 1.62 2.05; H7 1.23 2.42 2.44; H8 2.91 1.95 2.20; H9 1.83 0.74 2.72; C10 -1.20 1.37 2.94; H11 -1.81 0.79 3.65; H12 -1.92 1.94 2.34; H13 -0.60 2.09 3.51; Al(s) -1.14 1.30 -0.13; Rh(s) -0.23 -1.09 -0.27; Rh(s) 1.49 1.30 -0.08; Cl(l) 5.50 1.81 1.80; Cl(l) -0.50 4.55 1.73; Cl(l) -2.91 -1.42 2.42"}}, "notes": ["On the clean face, the Al–C distance is already 2.81 Å in the minimum before the saddle, which is past what counts as a bond.", "In RPBE the reactant lies above the free molecule at this structure, so barriers and rates from that state mean little there."], "run_times": ["a search for a fragment's layers with the learned potential PET-MAD (80 atoms): 2,173 s on 16 vCPUs (AMD EPYC).", "anneals by molecular dynamics, and relaxations with a learned potential, and not DFT (70 atoms): 98 s on one shared H100.", "relaxations with a learned potential, and not DFT (70 atoms): 1 s on one shared H100.", "rev-vdW-DF2 relaxation of a slab in our DFT code, 5 runs (70 atoms): 57 to 90 s each on 16 vCPUs (AMD EPYC, Intel Xeon).", "rev-vdW-DF2 single point on a slab in our DFT code, with a search for lower electronic states, 4 runs (70 to 83 atoms): 27 to 243 s each on 16 vCPUs (AMD EPYC, Intel Xeon).", "a search for a fragment's poses with the learned potential PET-MAD (77 atoms): 638 s on 16 vCPUs (Intel Xeon).", "a search for a step's saddles with the learned potential PET-MAD, 2 runs (77 to 83 atoms): 667 to 741 s each on 16 vCPUs (AMD EPYC).", "a search for a fragment's poses among spectators with the learned potential PET-MAD (83 atoms): 645 s on 16 vCPUs (AMD EPYC).", "rev-vdW-DF2 search for a saddle and its ends in our DFT code, with the learned potential PET-MAD choosing the steps (83 atoms): 415 s on 16 vCPUs (AMD EPYC).", "r²SCAN+rVV10 single point on a slab in our DFT code, with a search for lower electronic states, 2 runs (70 to 83 atoms): 138 to 219 s each on 16 vCPUs (Intel Xeon).", "optB88-vdW single point on a slab in our DFT code, with a search for lower electronic states, 2 runs (70 to 83 atoms): 39 to 57 s each on 16 vCPUs (AMD EPYC, Intel Xeon).", "RPBE single point on a slab in our DFT code, with a search for lower electronic states, 2 runs (70 to 83 atoms): 30 to 68 s each on 16 vCPUs (AMD EPYC, Intel Xeon).", "rev-vdW-DF2 force constants of an adsorbate by finite differences in our DFT code, 3 runs (83 atoms): 244 to 331 s each on 16 vCPUs (AMD EPYC)."]}